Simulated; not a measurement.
{"formula": "LaAc4N5", "space_group": "I4", "property": "refractive index and optical absorption", "method": {"name": "r²SCAN by independent particles, moved to HSE06's gap, without excitons, local fields, phonons or spin–orbit coupling", "program": "dft", "known_error": "In our tests on 54 crystals with direct gaps over 1.2 eV, it missed the refractive index measured below the gap by 3% on average, while Abbe numbers were about a quarter too high, and absorption near the edge was often only half the measured."}, "notes": ["r²SCAN misplaces the f levels of La, so the transitions from or to them are unreliable.", "Coordinates of k are in the reciprocal axes of the conventional cell."], "caution": "Some of these results are doubtful; see the notes after them.", "structure": {"cell": {"a": 8.453, "c": 5.848}, "sites": [["La", "2a", 0, 0, 0], ["Ac", "8c", 0.102, 0.2992, 0.5031], ["N", "2a", 0, 0, 0.591], ["N", "8c", 0.0966, 0.2957, 0.064]], "relaxed_in": "r²SCAN", "starting_structure": "a calculated one from the Alexandria database"}, "values": {"refractive_index_at_long_wavelengths": 2.74, "electronic_permittivity": 7.48, "refractive_index_at_589_nm": 2.85, "refractive_index_at_589_nm_by_polarisation": {"across c": 2.87, "along c": 2.81}, "birefringence_at_long_wavelengths": 0.175, "birefringence_at_589_nm": 0.058, "abbe_number": null, "onset_of_direct_absorption_at_1_per_μm_eV": 1.11, "onset_above_band_gap_eV": 0.33, "onset_of_direct_absorption_at_10_per_μm_eV": 2.74, "direct_absorption_at_589_nm_per_μm": 3.6, "efficiency_of_an_ideal_solar_cell_0.5_μm_thick_by_direct_absorption_percent": 18.9}, "ground_state": {"method": "r²SCAN", "program": "dft", "energy_above_hull_meV_per_atom": 0, "magnetic_order": "none"}, "notes_on_the_results": {"notes": ["Every transition is moved up by 0.49 eV, which makes the least direct gap 1.09 eV, as in HSE06. The band gap in HSE06 is 0.77 eV, and without phonons nothing is absorbed between the two.", "The transition across r²SCAN's least direct gap, at the zone-boundary point k = (1, 0, 0), is weak: its Kane energy 2|p|²/m is 0.97 eV, as a mean over polarisations (1.4 across c and 0.00 along c). That is summed over the 3 transitions within about 0.03 eV of the lowest. The first transition at that point whose mean Kane energy is 1 eV or more lies 1.83 eV higher.", "Some polarisation reaches 1 per μm at 1.10 eV, and at 2.58 eV all of them do, a spread of 1.48 eV. By axis, it is first reached at 1.10 eV across c and 2.58 eV along c.", "Up to 8 eV, the mean ε₂, smoothed by 0.1 eV, has peaks of 1.2 at 1.4 eV, 8.1 at 4.1 eV, 7.2 at 6.3 eV and 7.5 at 7.8 eV.", "Light of 589 nm lies above the direct gap, so the index there is the real part of a complex one, which we haven't tested and which can change fast with the wavelength. The mean index rises by 0.2243 from 656 to 486 nm, for an Abbe number of 8.2, which doesn't count, since the crystal absorbs at or near those wavelengths.", "Sunlight (AM1.5G) offers 56.2 mA/cm² above the band gap of 0.77 eV, of which a film 500 nm thick on a mirror, with no reflection at its front, absorbs 42.4 by direct transitions. With only the radiative loss of a perfect absorber with that gap, a film's efficiency would be 18.9%.", "Spin–orbit coupling, which is left out, narrows the least direct gap by 0.26 eV, and may move the onsets by as much. The absorption at 589 nm could then be much stronger. A solar cell's efficiency could be far from this one.", "The onsets share the error of HSE06's gap. In our tests on 27 semiconductors to which it gave under 1 eV, HSE06 missed the measured gap by 0.2 eV on average.", "The remaining notes are on the crystal's structure and ground state.", "In r²SCAN, a gap as narrow as this crystal's is often half the real one, or less."]}, "run_times": {"this_property": ["HSE06 single point with band energies (10 atoms, 5×5×5 k-mesh, bands at 4 k-points): 37 s on 32 vCPUs (Intel Xeon).", "r²SCAN single point with independent-particle optics, 2 runs (10 atoms, 192 k-points): 43 s (1 k-point for the optics, 75 empty bands) and 23 min (101 empty bands, k·p interpolation between the k-points) on 4 vCPUs (Intel Xeon).", "Together these used 1.9 vCPU-hours."]}}